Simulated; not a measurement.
{"material": "amorphous GaTaO₄ on GaN", "family": "amorphous insulators on GaN and silicon carbide", "design": {"channel": "GaN", "host": "Ta", "guest": "Ga", "share": 0.5, "nitrogen": 0}, "what": "one cell of amorphous GaTaO₄", "formula": "Ga18Ta18O72", "method": "Quenched from the melt with the learned potential PET-MAD, which also gave the vibrations, and relaxed with its cell in r²SCAN (our DFT code). The gap with vibrations is from one snapshot, so its difference from the gap at rest is noisy. A gap is at Γ. It passes over one filled level for every 20 anions, and up to as many empty ones that are spread over fewer than ten atoms. The optical permittivity is from r²SCAN in VASP.", "check_against_measurements": {"summary": "Barriers for holes were compared with 18 photoemission values from three groups, mostly of simple oxides on GaN. A change of insulator within one group's values was 0.63 eV off, against 1.03 eV for predicting no change, but among the metal oxides alone it was hardly better than predicting no change. Barriers for electrons failed the same check (1.6 eV off, no better than no change), and oxynitrides, the interface's own dipole and the other properties are unchecked.", "properties": {"barrier for holes": {"bar": "missed, with an error in a change of 0.63 eV, where 0.5 was allowed and predicting no change gives 1.03", "least_change_taken_as_resolved": "0.65 eV"}}, "failed": {"barrier for electrons": "an error in a change of 1.63 eV, against a bar of 0.50 and 1.60 for predicting no change"}}, "known_limit": "Against 12 measured cases on GaN and SiC, ten of this method's conduction edges were within about 0.8 eV, as often high as low. MgO's was about 3 eV too low, and that of an oxide of Al and Ti 1.5 eV too high. So a change in the barrier for electrons between insulators was no better than predicting none.", "caveats": ["By our own rule, a cell is partly crystallised if its cations' strongest Bragg peak is over half a perfect crystal's. Glassy ones have 0.15 to 0.4 of it, and some lie between.", "The hybrid's gaps of these glasses can miss those of real films by about 2 eV either way. Silica's is 9.9 eV against a measured 8.9 (Afanas'ev and Stesmans, 2000), and MgO's barriers on GaN are 2.3 eV for holes and 0.1 for electrons, against a measured 1.2 and 2.8 (Supardan and colleagues, 2019)."], "quench_ps": 13.8, "partly_crystallised": false, "density_g_cm3": 5.937, "optical_permittivity_zz": 3.483, "gap_ev": {"r2scan": 4.225, "hse06": 5.368, "dielectric_dependent_pbe0": 6.491, "dielectric_dependent_pbe0_with_vibrations": 6.162}, "cations": {"Ga": {"anions_around": 4.389, "median_bond_angstrom": 1.863}, "Ta": {"anions_around": 5.333, "median_bond_angstrom": 1.937}}, "largest_force_left_ev_angstrom": 0.022, "structure_from_learned_potential": {"lattice_angstrom": [[11.65, 0.0, 0.0], [0.0, 11.65, 0.0], [0.0, 0.0, 11.65]], "sites_fractional": [["Ta", 0.8867, 0.5838, 0.9473], ["Ga", 0.2422, 0.8931, 0.1039], ["Ta", 0.2288, 0.5935, 0.4542], ["O", 0.3418, 0.8974, 0.4484], ["Ga", 0.8973, 0.1375, 0.392], ["O", 0.7957, 0.9319, 0.1716], ["Ga", 0.6064, 0.4416, 0.5742], ["O", 0.1179, 0.9479, 0.1806], ["O", 0.0281, 0.3135, 0.9807], ["O", 0.2734, 0.6843, 0.3235], ["O", 0.9825, 0.8463, 0.0181], ["Ta", 0.3052, 0.858, 0.8191], ["O", 0.5668, 0.7726, 0.4667], ["O", 0.0395, 0.5497, 0.9391], ["O", 0.9514, 0.8813, 0.7615], ["O", 0.4164, 0.2468, 0.2607], ["O", 0.0064, 0.9025, 0.5001], ["O", 0.1173, 0.6956, 0.4944], ["Ga", 0.1239, 0.4389, 0.0164], ["Ta", 0.2258, 0.1404, 0.6982], ["Ga", 0.7082, 0.0308, 0.5498], ["Ga", 0.5402, 0.4599, 0.0476], ["O", 0.119, 0.4706, 0.4429], ["O", 0.7581, 0.4728, 0.2334], ["Ta", 0.389, 0.342, 0.3842], ["O", 0.6054, 0.3423, 0.1316], ["O", 0.164, 0.5196, 0.1466], ["Ga", 0.493, 0.9019, 0.435], ["Ta", 0.3981, 0.5707, 0.7417], ["O", 0.5485, 0.7766, 0.1033], ["O", 0.8615, 0.6983, 0.4869], ["O", 0.8199, 0.4338, 0.9325], ["O", 0.9459, 0.3514, 0.5589], ["O", 0.364, 0.9831, 0.1477], ["O", 0.9606, 0.0534, 0.266], ["Ta", 0.7822, 0.819, 0.7557], ["O", 0.2505, 0.0957, 0.3198], ["Ta", 0.828, 0.273, 0.6445], ["O", 0.553, 0.0055, 0.5467], ["Ta", 0.8538, 0.2779, 0.9531], ["Ta", 0.9528, 0.9, 0.1752], ["O", 0.149, 0.2715, 0.6435], ["O", 0.8046, 0.2651, 0.3692], ["O", 0.8835, 0.2401, 0.793], ["O", 0.4251, 0.5341, 0.1266], ["Ta", 0.749, 0.3151, 0.2273], ["Ta", 0.9871, 0.9919, 0.6247], ["O", 0.1493, 0.8081, 0.8191], ["O", 0.5584, 0.9528, 0.2925], ["O", 0.8634, 0.278, 0.1227], ["O", 0.7515, 0.9564, 0.8525], ["Ta", 0.2938, 0.6043, 0.1816], ["O", 0.7093, 0.7483, 0.6393], ["O", 0.2769, 0.7403, 0.0963], ["O", 0.45, 0.61, 0.8917], ["O", 0.534, 0.533, 0.6775], ["O", 0.585, 0.0187, 0.0447], ["O", 0.6387, 0.7849, 0.862], ["O", 0.9724, 0.7857, 0.2792], ["O", 0.6453, 0.581, 0.0367], ["O", 0.6665, 0.1596, 0.2055], ["Ga", 0.2689, 0.0306, 0.46], ["O", 0.2197, 0.1879, 0.8643], ["O", 0.4403, 0.872, 0.913], ["Ga", 0.3377, 0.1448, 0.1654], ["Ta", 0.5957, 0.9493, 0.8967], ["Ga", 0.7009, 0.0167, 0.2638], ["O", 0.7073, 0.1745, 0.6102], ["O", 0.551, 0.0452, 0.7827], ["O", 0.3344, 0.4859, 0.3386], ["O", 0.3166, 0.5707, 0.5828], ["O", 0.3871, 0.2054, 0.7502], ["O", 0.2127, 0.9471, 0.9553], ["Ga", 0.583, 0.1907, 0.0645], ["Ta", 0.0928, 0.3207, 0.4942], ["Ga", 0.1112, 0.1038, 0.2537], ["O", 0.1459, 0.0545, 0.5634], ["O", 0.2556, 0.2956, 0.4502], ["O", 0.7132, 0.7056, 0.2974], ["O", 0.4231, 0.1933, 0.0286], ["O", 0.0444, 0.22, 0.376], ["O", 0.1822, 0.1756, 0.1267], ["O", 0.8131, 0.947, 0.6323], ["O", 0.7724, 0.0302, 0.4044], ["O", 0.5063, 0.3734, 0.9214], ["O", 0.6655, 0.5362, 0.4675], ["Ga", 0.5047, 0.9144, 0.1482], ["Ga", 0.7282, 0.6163, 0.1743], ["Ga", 0.4623, 0.0806, 0.6587], ["Ta", 0.0515, 0.9259, 0.8928], ["O", 0.3211, 0.9852, 0.725], ["O", 0.0049, 0.0703, 0.9675], ["O", 0.8605, 0.6471, 0.0877], ["O", 0.7116, 0.2102, 0.9627], ["O", 0.9237, 0.13, 0.5599], ["O", 0.0897, 0.0423, 0.7577], ["Ga", 0.5505, 0.699, 0.9695], ["Ga", 0.117, 0.18, 0.9822], ["O", 0.3446, 0.1292, 0.5642], ["O", 0.7301, 0.3943, 0.6582], ["Ga", 0.9892, 0.7602, 0.4347], ["O", 0.3268, 0.4324, 0.7836], ["Ta", 0.7028, 0.6879, 0.4579], ["Ta", 0.3657, 0.3034, 0.8889], ["O", 0.2607, 0.3712, 0.9898], ["O", 0.8526, 0.6854, 0.83], ["O", 0.3541, 0.7347, 0.7319], ["O", 0.5099, 0.3501, 0.4892]]}, "structure_after_r2scan": {"lattice_angstrom": [[11.834, 0.068, -0.071], [0.068, 11.73, 0.076], [-0.071, 0.076, 11.413]], "sites_fractional": [["Ta", 0.878, 0.5874, 0.9656], ["Ga", 0.2446, 0.8824, 0.1153], ["Ta", 0.227, 0.5928, 0.4505], ["O", 0.3736, 0.8862, 0.4531], ["Ga", 0.9063, 0.146, 0.3879], ["O", 0.8025, 0.9574, 0.1593], ["Ga", 0.6101, 0.4599, 0.5508], ["O", 0.1254, 0.9374, 0.1958], ["O", 0.0154, 0.289, 0.9891], ["O", 0.2675, 0.6827, 0.3169], ["O", 0.98, 0.8238, 0.0195], ["Ta", 0.3006, 0.8311, 0.834], ["O", 0.646, 0.8666, 0.4845], ["O", 0.0205, 0.5272, 0.9494], ["O", 0.9522, 0.8696, 0.7606], ["O", 0.4114, 0.2395, 0.2618], ["O", 0.9766, 0.8862, 0.505], ["O", 0.1112, 0.6916, 0.4873], ["Ga", 0.1097, 0.4194, 0.0242], ["Ta", 0.2225, 0.1115, 0.7109], ["Ga", 0.7086, 0.035, 0.5434], ["Ga", 0.531, 0.4741, 0.0226], ["O", 0.131, 0.4653, 0.4391], ["O", 0.7115, 0.4872, 0.2727], ["Ta", 0.3966, 0.346, 0.3762], ["O", 0.6007, 0.3594, 0.1203], ["O", 0.1575, 0.5119, 0.1449], ["Ga", 0.5135, 0.9345, 0.432], ["Ta", 0.3973, 0.5461, 0.7396], ["O", 0.5986, 0.8286, 0.0547], ["O", 0.8575, 0.669, 0.4397], ["O", 0.7949, 0.4561, 0.9203], ["O", 0.9697, 0.3506, 0.5565], ["O", 0.3675, 0.9735, 0.1485], ["O", 0.9686, 0.0647, 0.2613], ["Ta", 0.7853, 0.8216, 0.7571], ["O", 0.2593, 0.0796, 0.3328], ["Ta", 0.8354, 0.285, 0.6261], ["O", 0.5518, 0.0594, 0.5283], ["Ta", 0.8442, 0.305, 0.9501], ["Ta", 0.9557, 0.9178, 0.1602], ["O", 0.1522, 0.2418, 0.6448], ["O", 0.819, 0.2771, 0.3671], ["O", 0.8751, 0.2749, 0.7864], ["O", 0.4137, 0.5282, 0.1138], ["Ta", 0.7369, 0.3363, 0.235], ["Ta", 0.9819, 0.9849, 0.6248], ["O", 0.1443, 0.7792, 0.8365], ["O", 0.5673, 0.9726, 0.2817], ["O", 0.847, 0.3409, 0.1217], ["O", 0.7573, 0.9538, 0.8741], ["Ta", 0.2873, 0.5927, 0.1767], ["O", 0.7558, 0.7361, 0.6308], ["O", 0.28, 0.7326, 0.0894], ["O", 0.4739, 0.5869, 0.8882], ["O", 0.5222, 0.4801, 0.6778], ["O", 0.5794, 0.0442, 0.0356], ["O", 0.6354, 0.7875, 0.8304], ["O", 0.9611, 0.8047, 0.271], ["O", 0.6301, 0.5991, 0.0445], ["O", 0.6692, 0.1803, 0.2049], ["Ga", 0.2736, 0.0016, 0.4714], ["O", 0.2144, 0.1684, 0.8763], ["O", 0.4402, 0.8422, 0.918], ["Ga", 0.3372, 0.1336, 0.1712], ["Ta", 0.6064, 0.9443, 0.9043], ["Ga", 0.7094, 0.0356, 0.2568], ["O", 0.7228, 0.18, 0.6082], ["O", 0.5476, 0.023, 0.7761], ["O", 0.33, 0.4855, 0.3275], ["O", 0.3226, 0.5653, 0.5772], ["O", 0.3795, 0.1907, 0.7606], ["O", 0.2118, 0.9296, 0.9604], ["Ga", 0.5805, 0.2102, 0.0591], ["Ta", 0.1122, 0.314, 0.4968], ["Ga", 0.1212, 0.0931, 0.2649], ["O", 0.1452, 0.0153, 0.5712], ["O", 0.282, 0.3018, 0.4712], ["O", 0.6747, 0.731, 0.2903], ["O", 0.4154, 0.1924, 0.0355], ["O", 0.0639, 0.2159, 0.3796], ["O", 0.1844, 0.1655, 0.134], ["O", 0.8069, 0.9607, 0.6476], ["O", 0.7804, 0.0465, 0.3995], ["O", 0.4956, 0.3566, 0.9193], ["O", 0.61, 0.6014, 0.4869], ["Ga", 0.5155, 0.9303, 0.1378], ["Ga", 0.7081, 0.6222, 0.1868], ["Ga", 0.4699, 0.0973, 0.6599], ["Ta", 0.0539, 0.9014, 0.8961], ["O", 0.3033, 0.9575, 0.7405], ["O", 0.012, 0.0341, 0.002], ["O", 0.8495, 0.6253, 0.1166], ["O", 0.718, 0.2208, 0.9636], ["O", 0.9331, 0.1292, 0.5574], ["O", 0.0773, 0.0325, 0.7701], ["Ga", 0.5488, 0.711, 0.9512], ["Ga", 0.1076, 0.1568, 0.9919], ["O", 0.3346, 0.1032, 0.5789], ["O", 0.7473, 0.4131, 0.6061], ["Ga", 0.9826, 0.7529, 0.422], ["O", 0.3131, 0.4248, 0.7907], ["Ta", 0.7078, 0.7168, 0.4543], ["Ta", 0.3536, 0.2888, 0.8994], ["O", 0.2449, 0.3569, 0.9938], ["O", 0.8494, 0.6999, 0.8552], ["O", 0.3451, 0.7067, 0.7454], ["O", 0.5357, 0.3633, 0.451]]}, "run_times": ["r²SCAN and HSE06 on the channel's crystal in our DFT code (4 atoms): 11 s on 16 vCPUs (Intel Xeon).", "melt, quench and vibrations of the glass with PET-MAD, 6 runs (108 atoms): 844 to 2,031 s each on 4 vCPUs (AMD EPYC, Intel Xeon).", "r²SCAN relaxation of the glass in our DFT code, 6 runs (108 atoms): 240 to 804 s each on 16 vCPUs (Intel Xeon).", "levels of the glass in our DFT code, once with HSE06 and twice with dielectric-dependent PBE0, 6 runs (108 atoms): 446 to 953 s each on 16 vCPUs (Intel Xeon).", "melt and quench of the insulator on the channel with PET-MAD, 10 runs (291 atoms): 740 to 1,385 s each on 16 vCPUs (AMD EPYC, Intel Xeon).", "r²SCAN relaxation of the stack in our DFT code, 10 runs (381 atoms): 376 to 1,028 s each on 16 vCPUs (AMD EPYC, Intel Xeon)."]}